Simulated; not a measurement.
{"formula": "SnS", "space_group": "Cmc2_1", "property": "band gap under pressure", "method": {"name": "r²SCAN+rVV10, from cells of slightly less and more volume with the shape and atoms relaxed, at 0 K", "program": "dft", "known_error": "In our tests of r²SCAN on nine mostly stiff crystals without moments, the gap's dE/d ln V was on average 1.0 eV from the measured one and its dE/dP 7 meV per GPa, though a soft crystal's error per GPa can be many times that."}, "notes": ["Its molecules, chains or layers are only weakly bound to one another, so the modulus, and any slope per GPa, is rough.", "The slopes leave out spin–orbit coupling, which can change them.", "The remaining notes are on the crystal's structure and ground state.", "A real form can lie above another if it is made at high pressure or temperature. DFT can also misrank two forms, as r²SCAN puts rutile above anatase, and hcp Co above bcc."], "caution": "The crystal's structure or ground state is in some doubt; see the notes after the results.", "values": {"gap_slope_with_pressure_meV_per_GPa": -208, "gap_slope_with_log_volume_eV": 5.54, "least_direct_gap_slope_with_log_volume_eV": 4.77, "hydrostatic_bulk_modulus_GPa": 26.7}, "measured": ["Measured on SnS (Pnma): bulk modulus 38.68 GPa (polycrystal, 97% dense, ultrasonic speeds).", "Measured on SnS (alpha): bulk modulus 36.6 GPa.", "Measured on SnS (Pnma): bulk modulus 36.6 GPa (synchrotron powder XRD under pressure)."], "structure": {"cell": {"a": 3.977, "b": 11.472, "c": 4.328}, "sites": [["Sn", "4a", 0, 0.1212, 0], ["S", "4a", 0, 0.3451, 0.103]], "relaxed_in": "r²SCAN+rVV10", "starting_structure": "a calculated one from the Alexandria database"}, "ground_state": {"method": "r²SCAN+rVV10", "program": "dft", "energy_above_hull_meV_per_atom": 7, "band_gap_eV": 1.09, "band_gap_with_spin_orbit_eV": 1.08, "magnetic_order": "none"}, "notes_on_the_results": {"notes": ["With 2% less and more volume (steps of 0.02 in ln V), and the shape and atoms relaxed, the pressure changes by +0.57 and −0.49 GPa, which is a bulk modulus of 26.7 GPa. Each 1% of volume changes a by −0.01%, b by 0.41% and c by 0.61%.", "The r²SCAN+rVV10 gap changes by −111 meV when squeezed and by +110 meV when stretched, so dE/d ln V is 5.54 eV and dE/dP is −207.6 meV per GPa.", "The least direct gap changes by −96 meV when squeezed and by +95 meV when stretched, so its dE/d ln V is 4.77 eV and its dE/dP is −178.7 meV per GPa.", "The remaining notes are on the crystal's structure and ground state.", "The crystal lies 7 meV per atom above another structure of this formula, a measured one (COD 8104281) in space group Pnma.", "At its size, the gap in r²SCAN+rVV10 is typically 20 to 40% too narrow, by our tests, and can be under half the real one."]}, "run_times": {"this_property": ["r²SCAN+rVV10 relaxation in a fixed cell, 6 runs (4 atoms, 420 k-points): from 8 s (1 step) to 29 s (5 steps) on 4 vCPUs (Intel Xeon), summing to 1.8 min.", "r²SCAN+rVV10 single point with band energies, 3 runs (4 atoms, bands at 65 k-points): from 7 s (120 k-points) to 8 s (216 k-points) on 4 vCPUs (Intel Xeon), summing to 22 s.", "Together these used 8.6 vCPU-minutes."]}}